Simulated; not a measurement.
{"material": "amorphous Sn₄₇Zn₄₀In₁₃ oxide", "family": "amorphous oxide semiconductors", "design": {"base": "Sn", "second": "In", "second_percent": 13, "third": "Zn", "third_percent": 40, "fourth": null, "fourth_percent": 0}, "nominal_atomic_percent": {"In": 5.13, "O": 60.55, "Sn": 18.54, "Zn": 15.78}, "method": "The learned potential PET-MAD-S 1.6 cooled 6 melts of about 100 atoms (starting temperature 3100 to 3800 K) at 69 to 650 K/ps, with its pressure corrected to DFT's, to 45% of their starting temperature, and then to 300 K in a few ps. r²SCAN+rVV10 then relaxed each glass's atoms and volume at 0 K. Springs kept the hot anions from pairing. So fast a quench leaves more disorder than a real glass has, and the composition may really crystallise or unmix. VASP then calculated the cells in r²SCAN+rVV10 at one k-point, without spin. A cell counts as relaxed if no force is over 0.15 eV/Å. A learned potential proposes how the ions follow a strain or a field, and directions in which it slides are pinned. That can leave one cell's modulus a fifth too high. The moduli are Voigt's averages, an upper bound. Neighbours are counted within 1.32 times the cation's usual distance to its three nearest anions, and their means are over the cations. The mean bond length averages each kind of bond's median. The formation energy is from the elements' crystals and molecules, whose runs had their own cutoff and k-meshes, with no correction. The electrons' responses are plain r²SCAN's. ε∞ is from our DFT code, by perturbation theory on a 3×3×3 mesh, with the cells as VASP had relaxed them. The ions' part of κ is VASP's, with Born charges from a finite field at one k-point. The spectrum is VASP's, of independent electrons on a 3×3×3 mesh, with the empty bands raised by HSE06's shift. Tauc's line is fitted where α is 30,000 to 200,000 per cm, and no gap is given where it ends well below the cells' lowest transitions. The index is at 633 nm, from our DFT code's ε∞, with that spectrum's dispersion.", "check_against_measurements": {"summary": "Against measurements on dense films and bulk glasses of oxides and oxynitrides, this method's mean error, and its root-mean-square error in a change, were: density 1% low and 5% (45 cases); Young's modulus 18% low and 21% (29 cases); index 1% high and 3% (34 cases); dielectric constant κ 3% low and 37% (76 cases); Tauc gap 13% low and 23% (31 cases, and 1 with no value). Over amorphous materials of all sorts, they were 1% high and 2% for 50 bond lengths, and 1% high and 13% for 53 coordination numbers. No formation energy or thermal conductivity was compared. Those cases had ε∞ from VASP's finite field at one k-point, so the index and κ with our DFT code's ε∞ haven't been compared with measurements.", "properties": {"density": {"bar": "met", "least_change_taken_as_resolved": "12%"}, "Young's modulus": {"bar": "missed, with an error in a change of 21% (23% among films), against a bar of 11% and 64% for predicting no change", "least_change_taken_as_resolved": "26%"}, "refractive index": {"bar": "missed, with an error in a change of 4.1% among films, against a bar of 3.5% and 19% for predicting no change", "least_change_taken_as_resolved": "7%"}, "dielectric constant κ": {"bar": "missed, with an error in a change of 37% (45% among films), against a bar of 15% and 90% for predicting no change", "least_change_taken_as_resolved": "57%"}, "mean bond length": {"bar": "missed, with an error in a change of 2.7% among films, against a bar of 2% and 22% for predicting no change", "least_change_taken_as_resolved": "4%"}, "mean coordination number": {"bar": "missed, with an error in a change of 13% (15% among films), against a bar of 10% and 69% for predicting no change", "least_change_taken_as_resolved": "17%"}}}, "density_g_per_cm3": {"mean": 6.279, "standard_error": 0.06, "cells": 6}, "youngs_modulus_gpa": {"mean": 111.073, "standard_error": 2.491, "cells": 6}, "refractive_index": {"mean": 2.123, "standard_error": 0.006, "cells": 4}, "static_dielectric_constant": {"mean": 13.645, "standard_error": 0.342, "cells": 4}, "mean_coordination": {"mean": 5.207, "standard_error": 0.039, "cells": 6}, "mean_bond_length_angstrom": {"mean": 2.058, "standard_error": 0.003, "cells": 6}, "formation_energy_ev_per_atom": {"mean": -1.689, "standard_error": 0.005, "cells": 6}, "reuss_lower_bound_on_youngs_modulus_gpa": 103.793, "neighbours": {"In": {"O": {"number": 5.733, "median_distance_angstrom": 2.175}}, "O": {"In": {"number": 0.473, "median_distance_angstrom": 2.175}, "Sn": {"number": 1.758, "median_distance_angstrom": 2.062}, "Zn": {"number": 1.159, "median_distance_angstrom": 2.005}}, "Sn": {"O": {"number": 5.714, "median_distance_angstrom": 2.062}}, "Zn": {"O": {"number": 4.442, "median_distance_angstrom": 2.005}}}, "notes_on_the_results": {"remarks": ["2 of the 6 melts showed Bragg peaks at first, and ended amorphous only when cooled again, faster.", "HSE06's highest filled and lowest empty levels at Γ, which may be a defect's, lie 2.16, 2.14, 2.11, 2.10 eV apart in the cells. It puts the six levels on each side of the gap 1.18 eV further apart, on average, than r²SCAN does.", "No Tauc gap is given, since the fitted line ends below the cells' lowest transitions.", "The cells' own indices are 2.140, 2.117, 2.125, 2.110, and those cells' mean density is 6.196 g/cm³."]}, "run_times": ["r²SCAN response to a field in our DFT code, 4 runs (99 to 104 atoms): 31 to 35 s each on one H100."]}